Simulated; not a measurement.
{"film": "amorphous Ga₂O₃", "defect": "an added H₂ molecule", "series": "H₂ molecules in amorphous Ga₂O₃, from site to site", "method": "Plane-wave PAW DFT in our DFT code, at the one k-point (¼, ¼, ¼) and at the film's own fixed lattice. r²SCAN found the structures, with the middle of a smooth cutoff at 330 eV in the searches and then at 540 eV. HSE06, DD-PBE0 and HISS are single points at those structures, at 510 eV. DD-PBE0 has 1/ε∞ = 0.307 of exact exchange, by the film's calculated ε∞, and HISS is a double range-separated hybrid. An even number of electrons was relaxed without spin, and then tested for a lower magnetic state in r²SCAN, but in the hybrids only at saddles with a narrow gap. \"HSE06, relaxed\" is no single point, but has each structure converged again in HSE06. At each charge DFT relaxed starting structures about the site, and for a full shell that stayed there a learned potential proposed more. The lowest form at the site was taken, which needn't be the lowest in the cell. Where hops were searched, it then settled, step by step, into any lower minimum that it reaches with its electrons kept, either over less than 0.2 eV or, if that minimum is no hop away, by a way no higher than its lowest hop. Values are for the settled form unless they say otherwise. Only intact H₂ was searched, and a split pair may lie lower. Its turning is treated as a harmonic vibration, which is crude in a wide void. A formation energy has the Fermi level at the conduction edge, counts O from ½O₂ and H from ½H₂ at rest, and has Kumagai and Oba's correction for a charge's images. A level (q/q′) is the Fermi level at which those charges tie. Levels are counted from the same method's conduction edge in the perfect cell, with its atoms at rest, so a negative one is in the gap and a positive one in the band. That edge is at Γ, from a 2×2×2 mesh. Electrons that spread over more than a quarter of the atoms are the band's, and give no value. Atoms' shares and charges, lengths and harmonic wavenumbers are r²SCAN's. A free energy adds the ideal gas and three modes for each atom that comes or goes, and no other change in the film's vibrations or edges. To see whether the glass itself had relaxed, each full shell's form was undone, with any missing O put back in the best of up to 25 holes. A form one hop away wasn't, and may include such a gain. It's the end of one of the lowest few hops, and others may end lower. In, Ga and Zn count as bonded to O within 2.65, 2.35 and 2.5 Å, and to H within 2.45, 2.2 and 2.25. A bond to O is broken or made if it passes that by 0.15 Å on both sides. Coordinates are in Å from the O, the vacant site, the H or the middle of two H.", "film's_making": "The film is modelled by 8 cubic, periodic and stoichiometric cells of 180 atoms, with no surface and no hydrogen of their own. A learned potential cooled each from a melt, at 10 K/ps from 1,900 to 700 K, at no pressure. r²SCAN relaxed the cells to zero pressure, though a cube keeps a shear stress of about 1 GPa, and aged them: it put a vacancy (neutral, and +2) or a proton at each O, or a hydride beside each metal atom, relaxed, undid that and relaxed again, and kept any form that was over 0.04 eV lower with no O–O or metal–metal bond. A wider search can still find lower ones. A sputtered or ALD film isn't made so, and its structure may differ.", "known_errors": "At 34 sites r²SCAN's search was repeated with twice the effort and another seed. Of their 60 forms, 49 kept their energy within 0.05 eV. Seven came out lower, by up to 0.4 eV (about 30% of r²SCAN's gap), and four higher, by up to 0.75. Forms in five compositions were relaxed again in cells eight times as large, in r²SCAN at the lower cutoff and with no new search. Some bare vacancies then gave their electrons to the band, and fell by 0.4 to 1.5 eV (30% of r²SCAN's gap or more), so the small cell can hold forms that a film wouldn't. They were all three neutral ones whose filled level lay within 0.3 eV of the conduction edge, three of 13 from there to 0.7, and seven of nine at +1 within 0.6, but none of 13 deeper forms. With electrons kept at the defect, 39 levels moved by 0.05 eV (root mean square; 4% of that gap), and 81 formation energies by 0.06, but 20 others, in which more than five atoms move over 0.5 Å, by 0.18 (15%). At the same structures, 16 r²SCAN levels differed in VASP by 0.04 eV, and 40 formation energies by 0.07 (root mean squares; 3 and 5% of the gap). From each method's conduction edge, 29 levels lay on average 0.57 eV higher in r²SCAN than in the RPA with G₀W₀'s edge, and 0.40 higher in HSE06 (19 and 14% of G₀W₀'s gap). DD-PBE0's and HISS's differed from the RPA's by 2 and 5% of it (root mean squares), though their gaps are 17% wider.", "lab_check": "We found no measured energy of H₂ in such a film, so that is unchecked. In crystalline ZnO, r²SCAN's harmonic H–H stretch was 1.4% under the one that measured lines imply.", "cell": {"atoms": "Ga72 O108", "side_Å": 12.91, "film's_density_g/cm³": 5.26}, "site": "cell 6, site 110, an O that was chosen beside its cell's widest void", "cell's_gap_eV": {"r²SCAN": 2.29, "HSE06": 3.44, "DD-PBE0": 4.73, "HISS": 4.48, "HSE06, relaxed": 3.45}, "charges": [{"charge": "0", "starting_structures": "33, of which 2 went to another place or bonding", "hydrogen_is": "H₂", "hydrogen": [{"nearest_O_Å": 2.596, "other_H_Å": 0.746, "Bader_charge_e": 0.01}, {"nearest_O_Å": 2.624, "other_H_Å": 0.746, "Bader_charge_e": -0.02}], "from_the_chosen_site_Å": 2.75, "film's_change": {"furthest_move": "O by 0.05 Å"}, "atoms_within_3.5_Å_xyz": "H 0.37 0.03 -0.03; H -0.37 -0.02 0.03; O -0.52 2.74 0.26; Ga -0.20 -2.38 -1.47; O -1.63 -1.30 -1.93; O -1.84 0.41 2.16; O 1.05 -2.68 -0.12; O 0.75 -1.10 -2.60; O 2.87 -0.07 -0.73; O 0.68 -0.40 2.89; Ga -0.99 2.06 1.95; Ga -0.62 0.07 -3.14; O -3.03 1.30 -0.51", "H's_wavenumbers_cm⁻¹": [4345, 541, 418, 349, 264, 227], "formation_energy_eV": {"r²SCAN": 0.01, "HSE06": 0.1, "DD-PBE0": 0.08, "HISS": 0.04, "HSE06, relaxed": 0.1}, "to_add_for_a_free_energy_eV": {"for its H, against 0.05 bar of H₂": {"100 °C": 0.57, "250 °C": 0.76, "400 °C": 0.96}}}], "note_on_the_runs": "A run of rough relaxations has up to four, with the time of all and the steps of the longest.", "run_times": ["rough r²SCAN relaxations of a search, in our DFT code, 11 runs (180 to 182 atoms): 52 to 580 s each on 8 vCPUs (AMD EPYC).", "relaxations with a learned potential, and not DFT (182 atoms): 11 s on one shared H100.", "r²SCAN relaxation and single point, in our DFT code, 2 runs (180 to 182 atoms): 245 to 355 s each on 8 vCPUs (AMD EPYC).", "single points in HSE06, DD-PBE0, HISS, with the search for lower states, in our DFT code, 2 runs (180 to 182 atoms): 44 to 54 s each on one H200.", "HSE06 relaxation and single point, in our DFT code, 2 runs (180 to 182 atoms): 20 to 27 s each on one H200.", "r²SCAN force constants by finite differences, in our DFT code (182 atoms): 373 s on 8 vCPUs (AMD EPYC).", "the molecule H₂ in each method, in our DFT code (2 atoms): 47 s on one H200.", "single points in r²SCAN, HSE06, DD-PBE0, HISS, with the search for lower states, in our DFT code (180 atoms): 147 s on one H200.", "single points in HSE06, with the search for lower states, in our DFT code (180 atoms): 38 s on one H200."]}